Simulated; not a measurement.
{"formula": "SrGeRuO6", "space_group": "P-31c", "property": "electric field gradients and quadrupole couplings", "method": {"name": "r²SCAN", "program": "dft", "known_error": "In our tests on 74 crystals, none a known magnet or with a U, 83 quadrupole couplings lay typically 10% from the measured ones, but small ones can be far off, and in four salts with nearly degenerate d orbitals Fe's Mössbauer splittings were mostly 1.6 to 3 times too large."}, "notes": ["The gradients are for atoms at rest. Vzz is the tensor's principal value of largest size. A coupling is the size of eQVzz/h, for the isotope's tabulated quadrupole moment Q (Stone, IAEA, INDC(NDS)-0833, 2021).", "The remaining notes are on the crystal's structure and ground state.", "r²SCAN can choose the wrong magnetic order, or give one to a crystal that really has none."], "caution": "Some of these results are doubtful; see the notes after them.", "values": {"sites": {"Sr": {"Vzz_1e21_V_per_m2": -5.01, "asymmetry": 0.99, "isotope": "87Sr", "quadrupole_coupling_size_MHz": 37.0, "highest_NQR_line_MHz": 5.65}, "Ge": {"Vzz_1e21_V_per_m2": 6.55, "asymmetry": 0.88, "isotope": "73Ge", "quadrupole_coupling_size_MHz": 31.1, "highest_NQR_line_MHz": 4.84}, "Ru": {"Vzz_1e21_V_per_m2": -11.6, "asymmetry": 0.13, "isotope": "101Ru", "quadrupole_coupling_size_MHz": 129, "highest_NQR_line_MHz": 38.5}, "O": {"Vzz_1e21_V_per_m2": 7.5, "asymmetry": 0.32, "isotope": "17O", "quadrupole_coupling_size_MHz": 4.64, "highest_NQR_line_MHz": 1.37}}}, "structure": {"cell": {"a": 5.073, "c": 10.736}, "sites": [["Sr", "2b", 0, 0, 0], ["Ge", "2c", "1/3", "2/3", 0.25], ["Ru", "2d", "2/3", "1/3", 0.25], ["O", "12i", 0.0026, 0.3878, 0.1505]], "relaxed_in": "r²SCAN", "starting_structure": "a calculated one from the Alexandria database"}, "ground_state": {"method": "r²SCAN", "program": "dft", "energy_above_hull_meV_per_atom": 52, "magnetic_order": "antiferromagnetic"}, "notes_on_the_results": {"notes": ["By Löwdin's projections, O's p orbital along the axis of Vzz holds 1.47 electrons, and the two across it 1.68 each on average. These counts move charge from anions to cations, so they compare only between sites with like neighbours, and to about 0.03 electron. In our tests such counts followed large changes of a gradient, but not always those of about 10%.", "The gradients are those of the magnetic state, whose order, uneven filling of the orbitals or slight distortion can give a site a gradient or an asymmetry that the structure's symmetry forbids. Where it makes a site's atoms differ, the largest is given. Vzz runs from +4.83 to +7.50 at O and from −5.01 to −4.61 at Sr. An NQR line leaves out the hyperfine field of that order, which would split it.", "Where the asymmetry is near 1, Vzz's sign and axis say little.", "The remaining notes are on the crystal's structure and ground state.", "A distortion to a lower symmetry strains the crystal by up to 2.6% and shifts atoms by up to 0.09 Å, which is averaged out in the structure that is given.", "Without a U, the gap in r²SCAN of a compound with moments on an open d shell can be several times too narrow.", "The ground state leaves out spin–orbit coupling, which is strong on Ru, and can change or remove the moments, and with them the order and any gap."]}, "run_times": {"this_property": ["r²SCAN single point with electric field gradients (36 atoms, 96 k-points, spin-polarised): 55 s on 16 vCPUs (AMD EPYC).", "r²SCAN single point (36 atoms, 96 k-points, spin-polarised): 79 s on 16 vCPUs (AMD EPYC).", "Together these used 36 vCPU-minutes."]}}